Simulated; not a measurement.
{"formula": "Li6PS5I", "space_group": "Cc", "property": "lattice thermal conductivity", "of": {"temperature_K": 300}, "method": {"name": "the phonons' Boltzmann equation with three-phonon, four-phonon and isotope scattering, and wave-like tunnelling between branches, on forces from r²SCAN", "program": "The DFT code, phono3py 4.13 and FourPhonon 1.3, with our own scripts for the force constants", "known_error": "In our tests near 300 K, some in PBEsol, crystals that were too anharmonic for this method or had imaginary modes came out at 0.3 to 4 times the measured value."}, "notes": ["The crystal is taken as perfectly ordered, and any mixing of its elements on one kind of site, as in a solid solution, would usually lower the conductivity, and greatly if their masses differ widely.", "Wavevectors q are in the reciprocal axes of the conventional cell.", "The values leave out spin–orbit coupling.", "The remaining notes are on the crystal's structure and ground state.", "The gap in r²SCAN is typically 20 to 30% too narrow, by our tests."], "caution": "Some of these results are doubtful; see the notes after them.", "values": {"conductivity_W_per_m_K": null}, "structure": {"cell": {"a": 12.497, "b": 7.227, "c": 12.294, "beta": 109.38}, "sites": [["Li", "4a", 0.0223, -0.0108, 0.001], ["Li", "4a", 0, 0.4906, 0.5], ["Li", "4a", 0.194, 0.0618, 0.2673], ["Li", "4a", 0.1922, 0.4533, 0.2646], ["Li", "4a", 0.2048, 0.3162, 0.0106], ["Li", "4a", 0.4194, 0.2504, 0.6729], ["P", "4a", 0.4572, 0.2546, 0.2397], ["S", "4a", 0.0841, 0.2554, 0.1168], ["S", "4a", 0.1314, 0.2433, 0.8025], ["S", "4a", 0.3973, 0.0197, 0.2933], ["S", "4a", 0.3981, 0.4864, 0.2972], ["S", "4a", 0.405, 0.2591, 0.063], ["I", "4a", 0.2015, 0.266, 0.4827]], "relaxed_in": "r²SCAN", "starting_structure": "a calculated one from the Materials Project"}, "ground_state": {"method": "r²SCAN", "program": "dft", "energy_above_hull_meV_per_atom": 0, "magnetic_order": "none"}, "notes_on_the_results": {"notes": ["The conductivity isn't settled, since at 300 K the calculated widths of its phonons are on average 10.3% of their frequencies, and we trust this perturbation theory only up to 8%. The fitted force constants give no imaginary phonon.", "The solution itself came to 0.94 W/(m K), as a mean over directions. That and the figures below may be far off, and count as no values. In our tests, crystals that were too anharmonic mostly came out at 0.4 to 0.9 times their measured conductivities, but CuI at 4 times. The force constants were fitted to the forces in 142 randomly displaced supercells, with Born charges found by perturbation theory with r²SCAN.", "By direction, the solution came to 0.95 W/(m K) along a, 0.96 along b and 0.92 along c.", "The heat capacity is 1.75 MJ/(m³ K). In displacements as large as classical thermal motion's, the cubic forces are 21% of the harmonic ones. The strongest bonds set that figure, which says little of a loosely held atom. Over all the modes, most of which carry little heat, the phonons' widths are on average 10.3% of their frequencies. Four-phonon collisions make 20% of the scattering of those that carry the heat.", "Half of the heat is carried by phonons below 29 cm⁻¹, and nine tenths below 56, in a spectrum that reaches 585 and whose widest gap runs from 494 to 543. Half is carried by free paths of over 23 nm, in modes that hold 0.27% of the heat capacity. Half is carried by phonons that are faster than 2.4 km/s, and half by those that live longer than 9.4 ps. These medians follow whichever modes still carry the heat, so more scattering can raise them.", "By frequency, in steps of 20 cm⁻¹ from zero, the shares of the heat are 21, 52, 17, 1, 2, 1, 0, 0 and 0%, with 5% above 180. By branch, counted from the lowest at each wavevector, the first 6 carry 32, 33, 21, 2, 2 and 0%, and the other 72 together 9%.", "These are the 8 modes with the largest shares of the heat on this mesh of 350 wavevectors, each with its number of equivalent wavevectors, its frequency, speed and lifetime, and their joint share: branch 2 at q = (1/5, 0, 0), ×2, 14 cm⁻¹, 2.5 km/s, 58 ps, 4.4%; branch 1 at q = (0, 1/7, 0), ×2, 16 cm⁻¹, 2.4 km/s, 46 ps, 4.2%; branch 1 at q = (0, 0, 1/5), ×2, 14 cm⁻¹, 2.4 km/s, 49 ps, 3.7%; branch 3 at q = (1/5, 0, 0), ×2, 26 cm⁻¹, 4.4 km/s, 15 ps, 3.5%; branch 3 at q = (1/5, 0, −1/5), ×2, 29 cm⁻¹, 4.2 km/s, 14 ps, 3.2%; branch 2 at q = (0, 1/7, 0), ×2, 18 cm⁻¹, 2.7 km/s, 26 ps, 3.1%; branch 3 at q = (0, 0, 1/5), ×2, 26 cm⁻¹, 4.4 km/s, 12 ps, 2.9%; branch 2 at q = (0, 1/7, 1/5), ×4, 23 cm⁻¹, 2.5 km/s, 16 ps, 2.6%. The modes nearest Γ also stand for the longer waves that the mesh misses, so their shares, and those of the lowest frequencies, depend on the mesh. The four-phonon rates are sampled at random, so the lifetime and share of a mode that is scattered mostly that way can be far off.", "It would be 18% higher without four-phonon scattering, the same with one isotope of each element, and the same by relaxation times, which treat every collision as resisting the flow. Tunnelling between modes gives 37% of it, or 0.35 W/(m K), which is left out of the shares of the heat above. Our own correction for the longest sound waves, which phono3py's mesh samples poorly, gives 13% of the conductivity. In grains of 100 nm, whose walls scatter every phonon, it is 0.78 W/(m K), or 83% as much. That includes 0.35 W/(m K) of tunnelling, which was calculated again with the walls' scattering added to the modes' widths. Of the heat in those grains, tunnelling aside, half is carried below 34 cm⁻¹ and nine tenths below 94, and the lowest three branches carry 82%. With tunnelling, the conductivity within such a grain is 0.78 W/(m K) along a, 0.80 along b and 0.77 along c. Tunnelling isn't calculated again for the mean values without four-phonon scattering and with one isotope of each element, but is held at 0.35 W/(m K).", "By the fitted force constants, the lowest optical mode at Γ is 54 cm⁻¹, moving the atoms mostly along a, with 80% of its kinetic energy on I and 14% on S; and the lowest mode of the waves that double the cell, at q = (0, 0, 1/2), is 34 cm⁻¹, with 44% of its kinetic energy on I, 39% on S and 10% on Li. Under 40 cm⁻¹ the fit can be off by tens of cm⁻¹, and can hide a weak instability. A mode can be low because its atoms are heavy, so these shares needn't show which atom is held most loosely.", "At 300 K its phonons are strongly damped. Heat then also shifts their frequencies, which is left out, and can change the value by a third or more.", "A separate calculation of its harmonic spectrum, by frozen waves, found no imaginary mode at its own wavevectors.", "The remaining notes are on the crystal's structure and ground state.", "The competing phase LiI in space group P6_3mc has its ions in tetrahedra, and isn't the usual form, which is rock salt.", "Learned potentials relaxed some other structures of this formula and put them higher, and DFT didn't calculate them, so one may still be lower."]}, "run_times": {"this_property": ["Drawing of randomly displaced supercells: 3 s on 4 vCPUs (AMD EPYC).", "r²SCAN single point, 126 runs: from 5 s (78 atoms, 2 k-points) to 18 s (130 atoms, 4 k-points) on 16 vCPUs (AMD EPYC), summing to 22 min.", "r²SCAN single point, 20 runs (1 k-point): from 11 s (78 atoms) to 18 s (104 atoms) on 4 vCPUs (AMD EPYC), summing to 4.8 min.", "r²SCAN DFPT permittivity and Born charges with their ground state (26 atoms, 30 k-points, further k-points of its own for the field's response): 29 s on 16 vCPUs (AMD EPYC).", "phono3py and FourPhonon, phonon Boltzmann transport with three-phonon scattering and randomly sampled four-phonon processes, after a fit of force constants to given forces (26 atoms, 350 three-phonon q-points): 30 min on 16 vCPUs (AMD EPYC).", "Together these used 14 vCPU-hours."]}}